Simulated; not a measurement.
{"formula": "Er3NiGaS7", "space_group": "P6_3", "property": "electronic permittivity and Born charges", "method": {"name": "HSE06 perturbation theory, with the ions held, on the structure from r²SCAN, in its magnetic order", "program": "our DFT code", "known_error": "In our tests of HSE06 on 15 magnetic insulators, beside four in which it gave no value or didn't finish, the electronic permittivity was typically 6% from the measured one, and no crystal's mean error was much over 10%, except in two compounds of Eu, whose values were 20 and 51% too high, but no tested crystal had 4f in the core."}, "notes": ["The indices and the reflectance, at normal incidence, hold well below the gap and above the vibrations, and the polarisability is by Clausius and Mossotti's relation. A single permittivity is a mean over directions, and the single index and the reflectance follow from the mean electronic permittivity. The principal indices are listed lowest first, and the birefringence is their spread.", "Tensors have x along a and y in the plane of a and b, and a Born tensor is that of the atom at its site's listed position, with a row for each direction of the field. An element's sites are numbered in the structure's order.", "The structure's stability wasn't tested in HSE06.", "The remaining notes are on the crystal's structure and ground state.", "Er is calculated as trivalent, with its 4f electrons held in the core, so their moment and levels are left out. Its PAW file is pslibrary's, regenerated with an added f projector that was set by agreement with VASP.", "r²SCAN can choose the wrong magnetic order, or give one to a crystal that really has none."], "caution": "Some of these results are doubtful; see the notes after them.", "values": {"electronic_permittivity": 6.59, "refractive_index": 2.57, "principal_refractive_indices": [2.546, 2.546, 2.607], "birefringence": 0.061, "reflectance_below_the_gap": 0.193, "electronic_polarisability_Å3_per_formula_unit": 37.0, "electronic_permittivity_tensor": [[6.48, 0, 0], [0, 6.48, 0], [0, 0, 6.8]], "born_charges_e": [{"site": "Er", "mean": 4.0, "tensor": [[3.45, -0.15, 0.2], [-0.05, 4.83, 0.54], [0.14, -0.05, 3.72]]}, {"site": "Ni", "mean": 1.56, "tensor": [[1.15, -0.02, 0], [0.02, 1.15, 0], [0, 0, 2.36]]}, {"site": "Ga", "mean": 2.64, "tensor": [[2.45, 0.05, 0], [-0.05, 2.45, 0], [0, 0, 3.04]]}, {"site": "S1", "mean": -2.37, "tensor": [[-2.2, -0.03, 0], [0.03, -2.2, 0], [0, 0, -2.69]]}, {"site": "S2", "mean": -2.31, "tensor": [[-2.51, 0.2, 0.22], [0.21, -2.35, -0.07], [0.39, -0.08, -2.06]]}, {"site": "S3", "mean": -2.3, "tensor": [[-2.39, -0.02, 0.14], [-0.13, -1.96, -0.53], [0.07, -0.28, -2.56]]}]}, "structure": {"cell": {"a": 9.484, "c": 6.123}, "sites": [["Er", "6c", 0.1559, 0.3766, 0], ["Ni", "2a", 0, 0, 0.3358], ["Ga", "2b", "1/3", "2/3", 0.4273], ["S", "2b", "1/3", "2/3", 0.7933], ["S", "6c", 0.087, 0.567, 0.2671], ["S", "6c", 0.1027, 0.2336, 0.5962]], "relaxed_in": "r²SCAN", "starting_structure": "a calculated one from the Materials Project"}, "ground_state": {"method": "r²SCAN", "program": "our DFT code", "energy_above_hull_meV_per_atom": 14, "magnetic_order_without_4f_moments": "antiferromagnetic"}, "notes_on_the_results": {"notes": ["The field's k-mesh was a little too coarse. So HSE06's response is corrected by half of the change that PBEsol+U shows from that mesh to a converged one, since HSE06's electronic permittivity changed by about that share in our tests. Uncorrected, the mean electronic permittivity is 6.46.", "The remaining notes are on the crystal's structure and ground state.", "Without a U, the gap in r²SCAN of a compound with moments on an open d shell can be several times too narrow."]}, "run_times": {"this_property": ["Our DFT code, HSE06 single point (24 atoms, 12 k-points, spin-polarised): 4.4 min on 16 vCPUs (AMD EPYC).", "Our DFT code, HSE06 DFPT permittivity and Born charges with their ground state (24 atoms, 12 k-points, spin-polarised): 27 min on 32 vCPUs (AMD EPYC).", "Our DFT code, PBEsol+U single point (24 atoms, 36 k-points, spin-polarised): 84 s on 4 vCPUs (AMD EPYC).", "Our DFT code, PBEsol+U single point (24 atoms, 96 k-points, spin-polarised): 58 s on 16 vCPUs (AMD EPYC).", "Our DFT code, PBEsol+U single point with band energies, 3 runs (24 atoms, 96 k-points, spin-polarised): from 47 s (bands at 9 k-points) to 94 s (bands at 59 k-points) on 16 vCPUs (AMD EPYC), summing to 3.4 min.", "Our DFT code, PBEsol+U DFPT permittivity and Born charges with their ground state (24 atoms, 12 k-points, spin-polarised): 1.8 min on 16 vCPUs (AMD EPYC).", "Our DFT code, PBEsol+U DFPT permittivity and Born charges with their ground state (24 atoms, 45 k-points, 288-point k-mesh for the field's response in a reduced basis, spin-polarised): 9.0 min on 32 vCPUs (Intel Xeon).", "Together these used 22 vCPU-hours."]}}